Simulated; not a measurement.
{"formula": "K2SrP4O12", "space_group": "I-4", "property": "point defect", "of": {"defect": "F on O's site", "site": ["O", "8g", 0.1134, 0.6926, 0.0415]}, "method": {"name": "HSE06 supercell at one k-point, with the atoms held where r²SCAN left them after a search in PBEsol, and corrected for its size", "program": "VASP 6.6.1, with our DFT code for the band gap and the permittivities, and pydefect 0.10.1 for the correction", "known_error": "Twenty donors' levels were 0.13 eV from measured ones on average, but the eight deeper than 0.1 eV were 0.3 off and the worst 1.2."}, "notes": ["Only the nearest neighbours are listed, so longer bonds may be left out.", "The remaining notes are on the crystal's structure and ground state.", "The gap in r²SCAN is typically 20 to 30% too narrow, by our tests."], "caution": "Some of these results are doubtful; see the notes after them.", "values": {"host_band_gap_eV": 7.64, "stable_charges": [1, -1], "transition_levels": [{"charges": "+1/-1", "above_valence_band_eV": 5.0, "below_conduction_band_eV": 2.64}]}, "structure": {"cell": {"a": 7.441, "c": 10.164}, "sites": [["K", "4e", 0, 0, 0.1737], ["Sr", "2c", 0, 0.5, 0.25], ["P", "8g", 0.1586, 0.2193, 0.5338], ["O", "8g", 0.0535, 0.8045, 0.5651], ["O", "8g", 0.1134, 0.6926, 0.0415], ["O", "8g", 0.1887, 0.7521, 0.3369]], "relaxed_in": "r²SCAN", "starting_structure": "a measured one from the Crystallography Open Database"}, "ground_state": {"method": "r²SCAN", "program": "our DFT code", "energy_above_hull_meV_per_atom": 0, "magnetic_order": "none"}, "notes_on_the_results": {"notes": ["Charges from +1 to −1 were calculated, in a supercell of 76 atoms whose images lie 10.5 Å apart. There, at one k-point, VASP relaxed eleven defect structures with PBEsol, and then, with r²SCAN, the best at each charge that the defect held. A relaxation stops, often at its first step in the second functional, once it is predicted to gain under 4 meV more in the first or 8 meV in the second, and that gain is counted. One that runs out of steps may have up to 50 meV left. The size correction (after Kumagai and Oba) uses a static permittivity of 5.5 to 6.1 by axis. Of three sites it is on the one that is lowest at a charge of +1, by 0.10 and 1.31 eV in PBEsol. Its other charges were started only there, and on another site its levels may differ.", "VASP then ran HSE06 on three of the defect's structures and on the perfect cell, with the atoms held. Those are the states that were stable in r²SCAN or might become so, and the hybrid hasn't tested any other charge. The valence-band top is the perfect cell's highest level, moved by r²SCAN's step from its k-point to the true top, and the gap of 7.6 eV is HSE06's by our DFT code.", "As the Fermi level rises through the gap, the defect's charge goes from +1 to −1. (+1/−1) lies 5.00 eV above the valence-band top and 2.64 eV below the conduction-band bottom. It takes more than one electron at once (negative U), and there the charge 0 lies 0.57 eV higher.", "Counting from the valence-band top, the study from r²SCAN's energies, in the same gap, has (+1/−1) at 4.94 eV.", "At a charge of +1, it has 1 P at 1.56 Å, where O had 1 P at 1.48 Å. At a charge of −1, it has 1 P at 1.79 Å and 1 K at 2.65 Å, where O had 1 P at 1.48 Å, and lies 1.6 Å off the site.", "HSE06 often makes so wide a gap too narrow, by a few tenths of an eV or, in the widest, by over 2 eV, so levels may lie further from one edge or both than is given, and one just inside the true gap may be missed."]}, "run_times": {"this_property": ["Our DFT code, r²SCAN single point (19 atoms, 45 k-points): 7 s on 4 vCPUs (Intel Xeon).", "Our DFT code, HSE06 single point with band energies (19 atoms, 16 k-points, bands at 1 k-point): 42 s on 16 vCPUs (Intel Xeon).", "Our DFT code, r²SCAN single point with band energies (19 atoms, 4×4×4 k-mesh, bands at 4 k-points): 13 s on 4 vCPUs (Intel Xeon).", "Our DFT code, r²SCAN DFPT Γ-point phonons, permittivity and Born charges with their ground state (19 atoms, 45 k-points): 7.2 min on 16 vCPUs (Intel Xeon).", "pydefect, finite-size charge corrections, 12 runs: 2 to 4 s each on 4 vCPUs (AMD EPYC), summing to 31 s.", "Its runs, timed or not, include those on the perfect crystal, and the semilocal search for the defect's structures."]}}